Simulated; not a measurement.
{"formula": "Ba4YBi3O12", "space_group": "Im-3m", "property": "plasma frequency and Fermi velocity", "method": {"name": "r²SCAN", "program": "The DFT code and BoltzTraP2 26.3.1", "known_error": "In our tests on 28 metals, its plasma frequencies missed the measured ones by 13% in the median and were mostly too high, most of all in the magnets Fe and FeSn, at 1.7 and 2.6 times the measured."}, "notes": ["BoltzTraP2 interpolated the bands from 413 irreducible k-points. The sums over the Fermi surface are at 300 K, without spin–orbit coupling. The plasma frequency is Drude's, unscreened. All electrons are taken to have one mean free path λ, which isn't calculated. Correlations that make electrons heavier are left out."], "caution": "The crystal's structure or ground state is in some doubt; see the notes after the results.", "values": {"plasma_frequency_eV": 1.78, "rms_fermi_velocity_1e5_m_per_s": 3.25, "resistivity_times_mean_free_path_1e-16_ohm_m2": 53.5}, "structure": {"cell": {"a": 8.682}, "sites": [["Ba", "8c", 0.25, 0.25, 0.25], ["Y", "2a", 0, 0, 0], ["Bi", "6b", 0, 0.5, 0.5], ["O", "12d", 0.25, 0, 0.5], ["O", "12e", 0.2545, 0, 0]], "relaxed_in": "r²SCAN", "starting_structure": "a calculated one from the Alexandria database"}, "ground_state": {"method": "r²SCAN", "program": "dft", "energy_above_hull_meV_per_atom": 48, "magnetic_order": "none"}, "notes_on_the_results": {"notes": ["On their own k-mesh, these sums have 0.19 states per eV and atom at the Fermi level.", "The remaining notes are on the crystal's structure and ground state.", "The ground state's Fermi level lies about 1.5 eV above a gap of about 0.3 eV, with 2 electrons between them for every 20 atoms.", "By the formula's charges, its Bi has a partly filled s shell, so in the real crystal those ions may split into two valences and open a gap. In our tests BaBiO₃, SrBiO₃ and BiO₂ were metals with one Bi site, but had gaps in lower forms with two."]}, "run_times": {"this_property": ["r²SCAN single point with band energies (20 atoms, 6×6×6 k-mesh, bands at 16 k-points): 18 s on 4 vCPUs (AMD EPYC).", "r²SCAN single point with band energies, 8 runs (20 atoms, 6×6×6 k-mesh): from 8 s (bands at 72 k-points) to 30 s (bands at 320 k-points) on 16 vCPUs, summing to 3.0 min.", "BoltzTraP2, band interpolation and Boltzmann transport, 5 runs (20 atoms): from 2 s (2 bands, 16 irreducible k-points) to 4 s (3 bands, 413 irreducible k-points) on 4 vCPUs (AMD EPYC), summing to 13 s.", "Together these used 50 vCPU-minutes."]}}